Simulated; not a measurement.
{"formula": "AgCuS", "space_group": "Fddd", "property": "effective masses", "method": {"name": "r²SCAN without spin–orbit coupling or phonons, as the bare bands' conductivity masses, averaged over each edge's carriers at 300 K", "program": "The DFT code and BoltzTraP2 26.3.1"}, "notes": ["A carrier's mass is the harmonic mean over directions.", "The distance to the next band is the least at one k-point, among the states within 0.1 eV of the edge.", "Coordinates of k are in the reciprocal axes of the conventional cell.", "The remaining notes are on the crystal's structure and ground state.", "r²SCAN puts Cu's and Ag's filled d levels too high, so such a compound's gap is typically 0.6 to 1.1 eV too narrow, and can close."], "caution": "Some of these results are doubtful; see the notes after them.", "structure": {"origin_choice": 2, "cell": {"a": 9.049, "b": 9.897, "c": 10.071}, "sites": [["Ag", "16g", 0.125, 0.125, 0.4655], ["Cu", "16c", 0, 0, 0], ["S", "16e", 0.3854, 0.125, 0.125]], "relaxed_in": "r²SCAN", "starting_structure": "a calculated one from the Alexandria database"}, "values": {"electron_mass_mₑ": 0.23, "electron_masses_by_direction_mₑ": {"along b": 0.14, "along c": 0.25, "along a": 0.57}, "electron_density_of_states_mass_mₑ": 0.26, "effective_density_of_conduction_states_at_300_K_per_cm3": 3.4e+18, "conduction_bottom_at": "Γ", "distance_to_the_next_conduction_band_eV": 0.4, "hole_mass_mₑ": 0.92, "hole_masses_by_direction_mₑ": {"along b": 0.83, "along a": 0.86, "along c": 1.1}, "hole_density_of_states_mass_mₑ": 1.4, "effective_density_of_valence_states_at_300_K_per_cm3": 4.4e+19, "valence_top_at": "near k = (0.85, 0, 0)", "distance_to_the_next_valence_band_eV": 0.0}, "ground_state": {"method": "r²SCAN", "program": "dft", "energy_above_hull_meV_per_atom": 58, "magnetic_order": "none"}, "notes_on_the_results": {"notes": ["The gap of these bands, 0.39 eV, is well under HSE06's with spin–orbit coupling, 1.10, so a light band's mass is probably too light.", "The remaining notes are on the crystal's structure and ground state.", "Another structure of this formula, one from the Materials Project in space group Pnma, lies 41 meV per atom below the crystal."], "on_the_method": {"known_error": "These bands' gap is far from HSE06's, which our tests don't cover, and a light band's mass can then be off by a factor of two or more."}}, "run_times": {"this_property": ["r²SCAN single point with band energies, 2 runs (12 atoms, 5×5×5 k-mesh): 8 s (bands at 1 k-point) and 15 s (bands at 46 k-points) on 4 vCPUs (Intel Xeon).", "r²SCAN single point with band energies, 5 runs (12 atoms, 5×5×5 k-mesh): from 11 s (bands at 320 k-points) to 33 s (bands at 224 k-points) on 16 vCPUs, summing to 1.7 min.", "BoltzTraP2, band interpolation and Boltzmann transport (12 atoms, 4 bands, 653 irreducible k-points): 15 s on 4 vCPUs (Intel Xeon).", "Together these used 29 vCPU-minutes."]}}